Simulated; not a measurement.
{"material": "amorphous Si₅₅Ca₃₇Ti₈ oxide", "family": "silicate glasses and oxynitrides", "design": {"base": "Si", "second": "Ca", "second_percent": 37, "third": "Ti", "third_percent": 8, "fourth": null, "fourth_percent": 0, "nitrogen": 0}, "nominal_atomic_percent": {"Ca": 14.07, "O": 61.98, "Si": 20.91, "Ti": 3.04}, "method": "One cell of this glass, which learned potentials quenched from the melt and DFT then relaxed. One cell's values scatter about the glass's. Springs kept the hot anions from pairing. So fast a quench leaves more disorder than a real glass has, and the composition may really crystallise or unmix. VASP then calculated the cells in r²SCAN+rVV10 at one k-point, without spin. A cell counts as relaxed if no force is over 0.15 eV/Å. A learned potential proposes how the ions follow a strain or a field, and directions in which it slides are pinned. That can leave one cell's modulus a fifth too high. The moduli are Voigt's averages, an upper bound. Neighbours are counted within 1.32 times the cation's usual distance to its three nearest anions, and their means are over the cations. The mean bond length averages each kind of bond's median. The formation energy is from the elements' crystals and molecules, whose runs had their own cutoff and k-meshes, with no correction. The electrons' responses are plain r²SCAN's. The spectrum is of independent electrons on a finer mesh, with the empty bands raised by HSE06's shift. Tauc's line is fitted where α is 30,000 to 100,000 per cm, and no gap is given where it ends well below the cells' lowest transitions. The index is at 633 nm, from ε∞ in a finite field, with that spectrum's dispersion.", "check_against_measurements": {"summary": "Against measurements on dense films and bulk glasses of oxides and oxynitrides, this method's mean error, and its root-mean-square error in a change, were: density 1% low and 5% (45 cases); Young's modulus 18% low and 21% (29 cases); index 1% high and 3% (34 cases); dielectric constant κ 3% low and 37% (76 cases); Tauc gap 13% low and 23% (31 cases, and 1 with no value). Over amorphous materials of all sorts, they were 1% high and 2% for 50 bond lengths, and 1% high and 13% for 53 coordination numbers. No formation energy or thermal conductivity was compared.", "properties": {"density": {"bar": "met", "least_change_taken_as_resolved": "12%"}, "Young's modulus": {"bar": "missed, with an error in a change of 21% (23% among films), against a bar of 11% and 64% for predicting no change", "least_change_taken_as_resolved": "26%"}, "refractive index": {"bar": "missed, with an error in a change of 4.1% among films, against a bar of 3.5% and 19% for predicting no change", "least_change_taken_as_resolved": "7%"}, "dielectric constant κ": {"bar": "missed, with an error in a change of 37% (45% among films), against a bar of 15% and 90% for predicting no change", "least_change_taken_as_resolved": "57%"}, "Tauc gap": {"bar": "missed, with an error in a change of 23%, against a bar of 9% and 39% for predicting no change", "least_change_taken_as_resolved": "26%"}, "mean bond length": {"bar": "missed, with an error in a change of 2.7% among films, against a bar of 2% and 22% for predicting no change", "least_change_taken_as_resolved": "4%"}, "mean coordination number": {"bar": "missed, with an error in a change of 13% (15% among films), against a bar of 10% and 69% for predicting no change", "least_change_taken_as_resolved": "17%"}}}, "atoms_in_the_cell": {"Ca": 14, "O": 62, "Si": 21, "Ti": 3}, "density_g_per_cm3": 2.733, "youngs_modulus_gpa": 58.334, "mean_coordination": 4.842, "mean_bond_length_angstrom": 2.001, "formation_energy_ev_per_atom": -3.183, "static_dielectric_constant": 8.274, "refractive_index": 1.641, "tauc_gap_ev": 4.968, "bulk_modulus_gpa": 41.894, "shear_modulus_gpa": 23.004, "electronic_dielectric_constant": 2.641, "hse06_gap_between_levels_at_gamma_ev": 4.969, "failures": [], "structure_from_the_learned_potential": {"cubic_cell_side_angstrom": 11.218, "positions_angstrom": {"Ca": [[3.44, 0.318, 8.071], [9.541, 1.871, 4.853], [5.616, 4.149, 9.345], [3.888, 5.418, 5.042], [6.979, 2.359, 2.369], [10.654, 1.234, 1.238], [8.052, 0.301, 10.549], [2.203, 2.57, 5.158], [6.958, 8.297, 4.007], [11.063, 9.618, 10.386], [8.364, 9.655, 6.807], [10.207, 5.643, 5.804], [4.354, 10.823, 2.433], [5.109, 8.184, 7.046]], "O": [[9.584, 8.748, 8.698], [11.186, 9.241, 3.175], [10.408, 0.594, 10.128], [9.483, 2.176, 7.186], [7.949, 2.418, 9.417], [4.355, 1.868, 9.682], [6.131, 1.419, 0.511], [2.474, 8.956, 2.077], [1.306, 5.402, 1.339], [5.942, 5.925, 7.91], [0.66, 2.124, 8.332], [2.996, 6.359, 10.693], [9.995, 3.877, 10.286], [1.269, 2.834, 1.958], [7.253, 7.7, 1.51], [3.55, 1.528, 1.105], [9.093, 5.284, 1.382], [3.266, 7.077, 6.488], [2.609, 7.252, 4.066], [4.735, 8.836, 3.331], [1.289, 1.891, 10.843], [4.766, 9.671, 8.745], [8.867, 9.434, 4.558], [8.183, 7.3, 10.468], [8.717, 2.242, 0.706], [5.915, 6.27, 4.565], [8.665, 6.221, 8.118], [7.61, 0.982, 5.747], [0.615, 6.977, 5.836], [0.799, 10.662, 1.091], [7.598, 0.068, 8.298], [4.997, 1.156, 5.822], [11.036, 10.785, 5.287], [7.415, 4.391, 10.83], [2.155, 0.595, 6.136], [3.029, 3.849, 0.227], [9.051, 9.6, 0.404], [8.747, 5.99, 3.906], [6.159, 9.955, 5.681], [0.141, 3.124, 5.802], [6.118, 0.461, 3.539], [6.649, 4.831, 2.36], [7.304, 7.672, 6.486], [1.176, 4.735, 9.915], [3.942, 6.738, 1.905], [4.471, 8.331, 11.097], [5.961, 3.429, 4.728], [7.817, 5.006, 6.125], [6.699, 9.516, 10.697], [9.82, 0.374, 3.17], [2.347, 4.354, 3.737], [10.778, 4.48, 7.888], [6.208, 2.817, 7.41], [10.577, 6.502, 9.713], [5.544, 5.886, 11.173], [2.035, 9.261, 5.703], [1.895, 10.953, 3.622], [10.967, 4.67, 3.264], [3.861, 3.489, 6.299], [8.677, 3.495, 3.506], [1.522, 10.989, 9.207], [4.447, 10.795, 11.124]], "Si": [[2.031, 7.624, 5.613], [3.488, 7.944, 2.897], [7.322, 6.191, 7.152], [9.222, 7.287, 9.198], [5.102, 9.55, 10.292], [6.243, 0.247, 5.145], [4.7, 1.204, 11.081], [4.311, 6.814, 0.323], [7.845, 8.568, 0.257], [1.222, 4.407, 2.632], [1.228, 9.943, 2.427], [0.639, 1.046, 9.568], [10.112, 10.211, 3.973], [10.874, 4.931, 9.462], [2.305, 2.481, 0.705], [2.085, 5.145, 11.157], [5.278, 2.77, 6.073], [9.37, 4.863, 2.899], [10.905, 2.927, 7.331], [1.468, 10.694, 5.256], [8.548, 3.256, 10.684]], "Ti": [[7.249, 5.741, 0.971], [7.734, 1.68, 7.684], [7.056, 4.975, 4.372]]}}, "structure_relaxed_by_dft": {"cubic_cell_side_angstrom": 11.159, "positions_angstrom": {"Ca": [[3.433, 0.33, 8.012], [9.497, 1.867, 4.81], [5.558, 4.122, 9.266], [3.827, 5.37, 5.152], [6.936, 2.337, 2.347], [10.607, 1.237, 1.23], [8.029, 0.297, 10.469], [2.208, 2.475, 4.96], [6.958, 8.192, 3.983], [11.05, 9.557, 10.314], [8.353, 9.591, 6.768], [10.168, 5.599, 5.719], [4.405, 10.687, 2.33], [5.099, 8.132, 6.959]], "O": [[9.502, 8.692, 8.65], [11.152, 9.174, 3.17], [10.369, 0.591, 10.076], [9.461, 2.15, 7.127], [7.914, 2.397, 9.346], [4.319, 1.934, 9.626], [6.114, 1.403, 0.492], [2.501, 8.927, 2.117], [1.249, 5.407, 1.316], [5.866, 5.848, 7.789], [0.684, 2.131, 8.297], [2.956, 6.38, 10.642], [9.947, 3.867, 10.209], [1.262, 2.846, 2.0], [7.201, 7.675, 1.521], [3.55, 1.538, 1.127], [9.042, 5.291, 1.347], [3.202, 7.025, 6.553], [2.592, 7.22, 4.117], [4.748, 8.755, 3.354], [1.289, 1.902, 10.814], [4.745, 9.577, 8.673], [8.805, 9.374, 4.511], [8.128, 7.253, 10.436], [8.677, 2.246, 0.703], [5.834, 6.214, 4.597], [8.576, 6.118, 8.133], [7.573, 0.972, 5.687], [0.552, 7.018, 5.854], [0.829, 10.621, 1.089], [7.556, 0.05, 8.235], [4.953, 1.088, 5.752], [10.954, 10.694, 5.299], [7.355, 4.372, 10.753], [2.098, 0.635, 6.158], [3.023, 3.869, 0.276], [9.027, 9.558, 0.412], [8.641, 6.004, 3.867], [6.159, 9.861, 5.641], [0.181, 3.08, 5.718], [6.108, 0.42, 3.477], [6.598, 4.808, 2.335], [7.321, 7.598, 6.452], [1.197, 4.698, 9.83], [3.898, 6.678, 1.924], [4.444, 8.34, 11.127], [5.892, 3.377, 4.684], [7.799, 4.932, 6.069], [6.665, 9.482, 10.644], [9.801, 0.373, 3.152], [2.335, 4.4, 3.735], [10.741, 4.462, 7.797], [6.15, 2.766, 7.354], [10.538, 6.475, 9.651], [5.503, 5.889, 11.089], [2.067, 9.242, 5.736], [1.867, 10.936, 3.646], [10.893, 4.723, 3.282], [3.778, 3.382, 6.256], [8.63, 3.501, 3.476], [1.548, 10.933, 9.176], [4.396, 10.776, 10.995]], "Si": [[1.999, 7.606, 5.657], [3.48, 7.881, 2.941], [7.288, 6.111, 7.099], [9.159, 7.226, 9.157], [5.069, 9.503, 10.225], [6.224, 0.205, 5.084], [4.672, 1.237, 11.009], [4.272, 6.804, 0.348], [7.808, 8.539, 0.272], [1.201, 4.443, 2.636], [1.244, 9.91, 2.436], [0.662, 1.054, 9.528], [10.065, 10.141, 3.952], [10.836, 4.904, 9.373], [2.299, 2.492, 0.741], [2.062, 5.144, 11.091], [5.213, 2.7, 6.024], [9.3, 4.882, 2.872], [10.889, 2.902, 7.255], [1.448, 10.652, 5.28], [8.503, 3.246, 10.608]], "Ti": [[7.199, 5.725, 0.942], [7.705, 1.663, 7.618], [6.975, 4.932, 4.339]]}}, "run_times": ["melt and quench on the learned potential PET-MAD-S 1.6 (with VASP's single points, to correct its pressure), 6 runs (97 to 100 atoms): 8,106 to 11,166 s each on 4 vCPUs (AMD EPYC).", "r²SCAN+rVV10 relaxation in VASP, 6 runs (97 to 100 atoms): 982 to 2,133 s each on 16 vCPUs (AMD EPYC, Intel Xeon).", "r²SCAN response to a field in VASP, 4 runs (100 atoms): 1,685 to 3,019 s each on 16 vCPUs (AMD EPYC).", "r²SCAN response to a field in VASP (again, by damped steps, as the Born charges had missed their sum rule) (100 atoms): 2,146 s on 16 vCPUs (AMD EPYC).", "r²SCAN+rVV10 force constants in VASP, 4 runs (100 atoms): 507 to 1,466 s each on 16 vCPUs (AMD EPYC, Intel Xeon).", "r²SCAN+rVV10 elastic constants in VASP, 5 runs (100 atoms): 926 to 2,745 s each on 16 vCPUs (AMD EPYC, Intel Xeon).", "HSE06 levels in VASP, 4 runs (100 atoms): 237 to 307 s each on 16 vCPUs (AMD EPYC).", "r²SCAN optical spectrum in VASP, 4 runs (100 atoms): 692 to 1,060 s each on 16 vCPUs (AMD EPYC).", "r²SCAN+rVV10 elastic constants in VASP, with no result: 1,013 s on 16 vCPUs (AMD EPYC)."]}